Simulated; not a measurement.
{"formula": "C13H14CoN2O8S2", "space_group": "P-1", "property": "relaxed structure and formation energy", "method": {"name": "r²SCAN+rVV10", "program": "dft", "known_error": "On molecular and organic crystals with hydrogen in our tests, none with a Hubbard U, it put 14 formation energies 0.1 eV per atom below their measured enthalpies, and made volumes 5% too small, on average. Its competing phases and elements may have used any of our builds. Put on one zero, their energies agreed within 0.13 meV per atom in nine of ten, but about one magnetic run in fifty ended in another state."}, "notes": ["The hull is built from a list of measured and predicted phases of these elements, in the same method. Most of those were relaxed by a learned potential and then loosely by DFT, which in a few left the potential's cell as it was.", "In our tests the cohesive energies of 22 transition metals missed by 0.4 eV per atom on average, and a compound carries its elements' errors in proportion.", "The formation energy leaves out zero-point energy, which matters with so much hydrogen.", "The cohesive energy is relative to free atoms, and not to free molecules.", "An organic compound can lie far above the hull and still keep, since its bonds change only over high barriers.", "The groups are judged by their atoms' distances, and leave out bonds to metals.", "A label such as N1 counts that element's sites, in the structure's order.", "Our list of phases has no other structure of this formula, so none was compared.", "Without a U, the gap in r²SCAN+rVV10 of a compound with moments on an open d shell can be several times too narrow.", "r²SCAN+rVV10 can choose the wrong magnetic order, or give one to a crystal that really has none."], "caution": "Some of these results are doubtful; see the notes after them.", "values": {"formation_energy_eV_per_atom": -0.478, "energy_above_hull_meV_per_atom": 203, "cohesive_energy_eV_per_atom": 4.89, "band_gap_eV": 1.81, "gap_is_direct": true, "least_direct_gap_eV": 1.81, "density_g_per_cm3": 1.83, "volume_Å3_per_atom": 10.21, "magnetic_order": "ferromagnetic", "kind_of_order_is_decided_in_this_method": false, "net_moment_μB_per_formula_unit": 3.0, "covalent_groups_of_non_metals_per_formula_unit": {"C12H8N2": 1, "H2O": 2, "CH2O6S2": 1}, "dimensions_of_bonding": 0, "is_polar": false, "nearest_neighbours_Å": {"H–O": 0.98, "H–C": 1.08, "N–C": 1.33, "C–C": 1.36, "O–S": 1.45, "Co–O": 2.07}, "neighbours": {"N1 and N2": "2 C at 1.33 to 1.36 Å (118 to 119° apart) and 1 Co at 2.08 to 2.09 Å", "H1, H3, H6, H7, H8, H10, H11, H12, H13 and H14": "1 C at 1.08 to 1.09 Å", "H2 and H9": "1 O at 0.98 Å, facing 1 O at 1.70 to 1.71 Å (O–H···O 170 to 175°)", "H4 and H5": "1 O at 0.98 Å, facing 1 O at 1.75 to 1.78 Å (O–H···O 168°)", "Co": "4 O at 2.07 to 2.13 Å and 2 N at 2.08 and 2.09 Å [CoO₄N₂ octahedron, angles 80 to 101°]", "C1 and C7": "1 H at 1.08 Å, 1 N at 1.33 Å and 1 C at 1.40 Å (N–C–C 123°)", "C2, C3, C9, C11, C12 and C13": "1 H at 1.08 to 1.09 Å and 2 C at 1.36 to 1.43 Å (C–C–C 119 to 121°)", "C4 and C6": "1 N at 1.35 to 1.36 Å and 2 C at 1.41 to 1.43 Å", "C5 and C10": "3 C at 1.40 to 1.43 Å", "C8": "2 H at 1.09 Å (111° apart) and 2 S at 1.79 Å (S–C–S 115°)", "O1, O5, O7 and O8": "1 S at 1.45 to 1.46 Å", "O2 and O6": "1 S at 1.47 Å and 1 Co at 2.11 to 2.13 Å (S–O–Co 128 to 140°)", "O3 and O4": "2 H at 0.98 Å (104 to 107° apart) and 1 Co at 2.07 to 2.08 Å", "S1 and S2": "3 O at 1.45 to 1.47 Å and 1 C at 1.79 Å"}, "lowest_mixture_of_other_formulas": [{"formula": "NH4HCO3", "space_group": "Pccn", "share_of_atoms": 0.5, "formation_energy_eV_per_atom": -0.965, "structure_is_from": "the Materials Project"}, {"formula": "C", "share_of_atoms": 0.275}, {"formula": "H2O", "space_group": "R-3", "share_of_atoms": 0.15, "formation_energy_eV_per_atom": -1.067, "structure_is_from": "the Materials Project"}, {"formula": "CoS2", "space_group": "Pa-3", "share_of_atoms": 0.075, "formation_energy_eV_per_atom": -0.504, "structure_is_from": "the Materials Project"}], "energy_above_that_mixture_meV_per_atom": 203}, "structure": {"cell": {"a": 7.582, "b": 9.438, "c": 11.828, "alpha": 83.48, "beta": 76.28, "gamma": 88.07}, "sites": [["N", "2i", 0.1247, 0.1897, 0.1027], ["N", "2i", 0.2221, 0.0317, 0.2797], ["H", "2i", 0.0175, 0.3743, 0.0379], ["H", "2i", 0.0263, 0.5114, 0.7061], ["H", "2i", 0.0792, 0.3082, 0.8326], ["H", "2i", 0.1588, 0.9885, 0.6498], ["H", "2i", 0.1879, 0.583, 0.7359], ["H", "2i", 0.2266, 0.0748, 0.7902], ["H", "2i", 0.2272, 0.5108, 0.4445], ["H", "2i", 0.2503, 1.0061, 0.4489], ["H", "2i", 0.2812, 0.8504, 0.654], ["H", "2i", 0.3584, 0.8438, 0.8657], ["H", "2i", 0.3705, 0.426, 0.5343], ["H", "2i", 0.4117, 0.7742, 0.4314], ["H", "2i", 0.4442, 0.695, 0.0304], ["H", "2i", 0.4686, 0.6676, 0.2414], ["Co", "2i", 0.0794, 0.2244, 0.2776], ["C", "2i", 0.0818, 0.2738, 0.0153], ["C", "2i", 0.1166, 0.236, 0.9011], ["C", "2i", 0.197, 0.1061, 0.8778], ["C", "2i", 0.204, 0.062, 0.0807], ["C", "2i", 0.2426, 0.0141, 0.9687], ["C", "2i", 0.255, 0.9769, 0.1756], ["C", "2i", 0.2774, 0.9582, 0.3675], ["C", "2i", 0.2895, 0.4106, 0.4717], ["C", "2i", 0.3292, 0.8788, 0.9525], ["C", "2i", 0.3426, 0.8446, 0.157], ["C", "2i", 0.3681, 0.8271, 0.3565], ["C", "2i", 0.3763, 0.797, 0.0434], ["C", "2i", 0.3996, 0.7694, 0.2518], ["O", "2i", -0.0103, 0.3762, 0.6296], ["O", "2i", 0.018, 0.2547, 0.4568], ["O", "2i", 0.0551, 0.5842, 0.7518], ["O", "2i", 0.1603, 0.8898, 0.685], ["O", "2i", 0.1914, 0.1701, 0.6013], ["O", "2i", 0.3188, 0.3453, 0.2596], ["O", "2i", 0.4243, 0.5442, 0.6964], ["O", "2i", 0.5006, 0.2086, 0.38], ["S", "2i", 0.1087, 0.292, 0.5461], ["S", "2i", 0.4331, 0.3486, 0.3437]], "relaxed_in": "r²SCAN+rVV10", "before_relaxation": {"source": "a measured one from the Crystallography Open Database", "space_group": "P-1", "cell": {"a": 7.694, "b": 9.564, "c": 12.012, "alpha": 84.69, "beta": 77.45, "gamma": 87.4}, "sites": [["N", "2i", 0.1125, 0.1931, 0.1096], ["N", "2i", 0.213, 0.028, 0.2777], ["H", "2i", 0.0087, 0.3637, 0.0453], ["H", "2i", 0.043, 0.524, 0.703], ["H", "2i", 0.0674, 0.3085, 0.8575], ["H", "2i", 0.16, 0.9787, 0.654], ["H", "2i", 0.1893, 0.595, 0.725], ["H", "2i", 0.2096, 0.1013, 0.8093], ["H", "2i", 0.2305, 0.4931, 0.4531], ["H", "2i", 0.2462, 0.9813, 0.4334], ["H", "2i", 0.2683, 0.853, 0.66], ["H", "2i", 0.3515, 0.8701, 0.8739], ["H", "2i", 0.3649, 0.421, 0.5225], ["H", "2i", 0.4018, 0.7715, 0.4034], ["H", "2i", 0.4341, 0.729, 0.0158], ["H", "2i", 0.4559, 0.688, 0.2264], ["Co", "2i", 0.0675, 0.2206, 0.2859], ["C", "2i", 0.0665, 0.2787, 0.0269], ["C", "2i", 0.1015, 0.246, 0.9134], ["C", "2i", 0.1851, 0.1233, 0.885], ["C", "2i", 0.1958, 0.0697, 0.0815], ["C", "2i", 0.2353, 0.0284, 0.9698], ["C", "2i", 0.2494, 0.9798, 0.1716], ["C", "2i", 0.2697, 0.9497, 0.3605], ["C", "2i", 0.2877, 0.404, 0.4715], ["C", "2i", 0.3259, 0.898, 0.948], ["C", "2i", 0.3397, 0.8526, 0.1475], ["C", "2i", 0.3628, 0.8225, 0.3433], ["C", "2i", 0.3753, 0.8141, 0.0326], ["C", "2i", 0.3959, 0.7738, 0.2384], ["O", "2i", 0.0026, 0.3695, 0.6272], ["O", "2i", 0.03, 0.2416, 0.4615], ["O", "2i", 0.0761, 0.5904, 0.7358], ["O", "2i", 0.1665, 0.893, 0.6781], ["O", "2i", 0.2081, 0.1721, 0.6], ["O", "2i", 0.3014, 0.3421, 0.2651], ["O", "2i", 0.4457, 0.5459, 0.6956], ["O", "2i", 0.4969, 0.2108, 0.3724], ["S", "2i", 0.1194, 0.2864, 0.5467], ["S", "2i", 0.4218, 0.3469, 0.3435]]}}, "measured": ["Measured at an unlisted temperature: a = 7.694 Å, b = 9.564 Å, c = 12.012 Å, α = 84.69°, β = 77.45° and γ = 87.40° (Zeitschrift für Kristallographie - New Crystal Structures 225, 171, 2010; COD 8102636). The relaxed volume is 4.9% smaller. In the measured cell, the relaxed fractional coordinates put every atom but H within 0.23 Å of its measured place, and every H within 0.37 Å. A measured place of H is often rough, above all where it was found with X-rays, which hardly see H and put it too near the atom that it is bonded to."], "notes_on_the_results": {"notes": ["DFT reaches this structure both by itself and after a learned potential has taken the relaxation's first steps. No distortion of lower symmetry was looked for, except any that an order of spins or orbitals brings, so the crystal may be unstable against one.", "The lowest orders that were compared lie within 1 meV per magnetic atom of each other, so in this method the crystal would order only below about 10 K, if at all, unless other pairs of spins couple more strongly.", "Through its 2 N and 4 O, Co shares corners with 2 S. Through its 3 O, each S shares a corner with 1 Co. That count leaves out C.", "The strongest bonds, judged by their lengths, form separate CoC₁₃O₈N₂H₁₄S₂ groups, and the shortest contact between those is H–O at 1.70 Å. Between atoms other than H it is O–O at 2.67 Å.", "The formation energy is relative to N₂ molecules, H₂ molecules, ferromagnetic fcc Co (lower in r²SCAN+rVV10 than its usual form), graphite, O₂ molecules and orthorhombic S₈.", "The magnetic order is undecided, since the lowest states are too close to rank with confidence.", "The band gap is direct, at the zone-boundary point k = (0.5, 0.5, 0). Both edges of the gap belong to the minority spin. The valence bands are as high at the zone-boundary point k = (0.5, 0, 0), to within 0.01 eV. Here k is in the reciprocal axes of the conventional cell."]}, "run_times": {"relaxation_and_ground_state": ["The learned potential PET-OMat, first guess at the structure, which DFT may not use (80 atoms): 34 s on 4 vCPUs (AMD EPYC).", "r²SCAN+rVV10 single point, 24 runs: from 14 s (80 atoms, 12 k-points, spin-polarised, light settings) to 87 s (160 atoms, 6 k-points, spin-polarised, light settings) on 16 vCPUs (Intel Xeon), summing to 14 min.", "r²SCAN+rVV10 relaxation, 5 runs (80 atoms, spin-polarised): from 22 s (12 k-points, 2 steps) to 2.9 min (60 k-points, 2 steps) on 16 vCPUs, summing to 7.2 min.", "r²SCAN+rVV10 single point with band energies, 2 runs (80 atoms, 60 k-points, spin-polarised): 3.1 min (bands at 45 k-points) and 3.1 min (bands at 85 k-points) on 16 vCPUs (Intel Xeon).", "Together these used 7.3 vCPU-hours."]}}